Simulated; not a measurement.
{"material": "Rh on AlAs(001)", "family": "semiconductors under one contact", "design": {"semiconductor": "AlAs", "face": "(001)", "contact": "Rh"}, "name": "Rh on AlAs(001)", "semiconductor": "AlAs", "semiconductor_face": "(001)", "contact": "Rh", "contact_structure": "fcc", "contact_space_group": "Fm-3m", "spin": "none, so any magnetic order is left out", "terminating_element": null, "segregated_element": null, "method": "Periodic cells of alternating semiconductor and contact, each with two interfaces and its own orientation of the contact, which takes the strain. The learned potential PET-MAD chose each cell's endings and arrangement. Our DFT code then relaxed all but the semiconductor's middle in r²SCAN (PAW, 480 eV). A barrier joins r²SCAN's Fermi level to the bulk's HSE06 band edges through the electrostatic potential in that middle, with spin–orbit coupling in the valence edge. It and the interface energy are means of the cell's two interfaces. The interface energy is against the bulk semiconductor and the strained contact, whose strain energy is the learned potential's, at the chemical potentials given, which are in the middle of any range that is left free, and against the pure element for any added atoms. That with no reservoir has each cell at the potentials that favour it least, of those that the two crystals allow. A relaxation has settled once its forces are under 0.12 eV/Å and the next step promises under 0.03 eV, or once they are under 0.35 eV/Å and two steps have gained under 0.03 eV.", "check_against_measurements": {"summary": "The calculated electron barriers were compared with 84 published values, for cleanly laid metals and a few silicides on 16 semiconductors, and their difference between two semiconductors under one contact was 0.42 eV off (root mean square), or 0.38 eV without two partly finished cases. Diamond, SiC, GaN and ZnO were then set aside, as their barriers had been 0.6 to 1.2 eV off in separate checks of changing the contact, and on the other eleven it was 0.30 eV off, against 0.58 eV for predicting none, with barriers that were 0.16 eV too low on average, and nearly 0.4 eV on ZnS, ZnTe and CdTe. The difference between two contacts on one III–V crystal was worse than predicting none, and so was that between two nitrides or other such compounds on Si or Ge. On Ge, counting a later comparison, six of the seven contacts that were calculated under 0.35 eV measure 0.49 to 0.60. The ordered alloys, InAs, GaSb, AlSb, AlP, BP, BAs, BeTe, CdSe, the polar faces of CdS, compound contacts on any of these but Si and Ge, hole barriers, interface energies and the effect of changing the face are unchecked.", "properties": {"electron barrier": {"bar": "missed, with an error in a change of 0.42 eV, against a bar of 0.40 and 1.50 for predicting no change, once two partly finished cases are counted", "least_change_taken_as_resolved": "0.45 eV"}}, "failed": {"a barrier's change between two contacts on one III–V crystal": "an error in a change of 0.22 eV, against a bar of 0.40 and 0.17 for predicting no change", "a barrier's change between two nitrides or other such compounds on Si or Ge": "an error in a change of 0.36 eV, against a bar of 0.40 and 0.26 for predicting no change"}}, "notes": ["arsenic's chemical potential is against its layers as r²SCAN relaxed them, which lie much further apart than in grey arsenic", "every interface is clean and at 0 K; the search lets the outer 3 to 4 Å of each crystal mix, which for a reactive metal can take up most or all of the contact, as that may be only 11 Å thick", "the search is short and can miss the lowest arrangement, and the barriers have no image lowering or band bending", "the k-mesh is shifted to leave out the zone's centre, so states at a band's very edge aren't sampled; a negative barrier means that the Fermi level lies in the band, and its size is rough", "VASP supplied the band edges' small steps from the k-mesh to the true extrema, and the spin–orbit shift"], "caution": "Some of these results are doubtful; see the notes after them.", "electron_barrier_eV": 1.11, "hole_barrier_eV": 0.88, "hse06_band_gap_eV": 1.99, "interface_energy_J_per_m2": -0.11, "interface_energy_with_no_reservoir_J_per_m2": 0.12, "values_are": "means over the cells", "cells_without_a_result": 0, "barrier_standard_error_eV": 0.14, "barrier_standard_error_is": "from the 0.14 eV by which such a contact's cells usually scatter", "chemical_potentials_against_the_elements_eV": {"Al": -0.63, "As": -0.63, "Rh": 0.0}, "cells": [{"contact_face": "(100)", "contact_strains_percent": [-0.4, -0.4], "area_angstrom2": 64.4, "formula": "Al38As35Rh62", "electron_barrier_eV": 1.11, "hole_barrier_eV": 0.88, "interface_energy_J_per_m2": -0.11, "k_mesh": [4, 4, 1], "largest_force_eV_per_angstrom": 0.041, "relaxation_settled": true, "thickest_mixed_layer_angstrom": 2.7, "contact_atoms": 62, "contact_atoms_over_3.6_angstrom_from_the_semiconductors": 26, "structure_from_the_learned_potential": {"lattice_angstrom": [[8.028, 0.0, 0.0], [0.0, 8.028, 0.0], [4.136, -2.336, 37.57]], "species": ["Rh", "Rh", "Rh", "Rh", "Rh", "Rh", "Rh", "Rh", "Rh", "As", "Rh", "Rh", "Al", "Rh", "Rh", "As", "Rh", "Rh", "As", "Al", "Rh", "Al", "Al", "Al", "Rh", "Al", "As", "As", "As", "As", "Al", "Al", "Al", "Al", "As", "As", "As", "As", "Al", "Al", "Al", "Al", "As", "As", "As", "As", "Al", "Al", "Al", "Al", "As", "As", "As", "As", "Al", "Al", "Al", "Al", "As", "As", "As", "As", "Al", "Al", "Al", "Al", "As", "As", "As", "As", "Al", "Al", "Al", "Al", "As", "As", "As", "As", "Al", "Al", "Al", "Al", "As", "Rh", "Rh", "As", "As", "As", "Rh", "Rh", "Rh", "Rh", "Al", "Rh", "Al", "Rh", "Al", "Rh", "Al", "Rh", "Rh", "Rh", "Rh", "Rh", "Rh", "Rh", "Rh", "Rh", "Rh", "Rh", "Rh", "Rh", "Rh", "Rh", "Rh", "Rh", "Rh", "Rh", "Rh", "Rh", "Rh", "Rh", "Rh", "Rh", "Rh", "Rh", "Rh", "Rh", "Rh", "Rh", "Rh", "Rh", "Rh", "Rh", "Rh"], "cartesian_positions_angstrom": [[2.609, 2.049, -14.47], [2.69, 7.445, -14.388], [5.236, 2.07, -14.495], [2.709, 4.738, -14.434], [5.366, 4.706, -14.379], [0.011, 7.368, -14.496], [-0.044, 2.098, -14.516], [0.013, 4.724, -14.396], [5.274, 7.336, -14.455], [6.559, 0.716, -13.031], [1.383, 3.41, -12.504], [1.057, 0.771, -12.461], [3.956, 3.19, -12.578], [1.478, 6.082, -12.383], [6.756, 6.152, -12.448], [3.256, 8.014, -12.007], [6.455, 3.137, -12.228], [4.199, 5.841, -12.181], [-0.098, 4.753, -10.964], [0.272, 2.221, -10.574], [6.693, 0.484, -10.73], [0.775, 7.316, -10.433], [2.728, 4.672, -10.688], [5.195, 2.359, -10.056], [2.704, 1.977, -10.384], [5.61, 6.067, -10.148], [2.046, 0.191, -8.6], [5.985, -0.022, -8.468], [5.895, 4.144, -8.495], [2.131, 3.751, -8.555], [3.966, 7.983, -7.122], [8.057, 0.073, -7.118], [-0.017, 4.016, -7.213], [4.012, 3.969, -6.999], [3.995, 6.013, -5.66], [4.016, 1.942, -5.652], [8.064, 6.031, -5.745], [8.015, 2.06, -5.689], [6.021, 2.007, -4.257], [6.021, 6.021, -4.257], [2.007, 2.007, -4.257], [2.007, 6.021, -4.257], [6.021, 4.014, -2.838], [6.021, 0.0, -2.838], [2.007, 4.014, -2.838], [2.007, 0.0, -2.838], [0.0, 0.0, -1.419], [0.0, 4.014, -1.419], [4.014, 0.0, -1.419], [4.014, 4.014, -1.419], [0.0, 2.007, 0.0], [0.0, 6.021, 0.0], [4.014, 2.007, 0.0], [4.014, 6.021, 0.0], [2.007, 6.021, 1.419], [2.007, 2.007, 1.419], [6.021, 6.021, 1.419], [6.021, 2.007, 1.419], [2.007, 0.0, 2.838], [2.007, 4.014, 2.838], [6.021, 0.0, 2.838], [6.021, 4.014, 2.838], [4.014, 4.014, 4.257], [4.014, 0.0, 4.257], [8.028, 4.014, 4.257], [8.028, 0.0, 4.257], [4.021, 6.024, 5.687], [4.02, 2.001, 5.691], [8.032, 6.024, 5.688], [8.013, 2.006, 5.668], [1.987, 2.046, 7.076], [2.015, 6.01, 7.111], [6.025, 6.069, 7.118], [6.03, 1.953, 7.123], [6.04, 4.013, 8.395], [1.976, 0.032, 8.409], [2.008, 4.012, 8.587], [6.034, 8.017, 8.647], [4.15, 3.829, 9.968], [7.905, 3.992, 10.016], [3.854, 0.237, 10.019], [0.211, 7.88, 10.164], [2.296, 6.439, 11.261], [6.034, 7.964, 11.291], [2.014, 4.039, 11.379], [5.511, 5.513, 11.406], [6.517, 2.324, 11.411], [1.624, 1.585, 11.556], [4.085, 2.076, 11.625], [7.905, 5.846, 11.672], [7.816, 1.328, 13.302], [5.811, 3.671, 13.322], [0.314, 3.849, 13.503], [2.625, 6.247, 13.537], [3.141, 3.64, 13.589], [5.467, 6.4, 13.576], [5.27, 0.949, 13.631], [2.604, 0.929, 13.638], [8.101, 6.749, 13.866], [1.398, 2.402, 15.395], [6.811, 5.065, 15.449], [4.149, 5.038, 15.453], [4.063, 7.661, 15.478], [4.134, 2.35, 15.452], [6.739, 7.825, 15.543], [1.418, 5.024, 15.51], [1.44, 7.75, 15.592], [6.776, 2.411, 15.558], [2.784, 6.387, 17.415], [2.755, 3.713, 17.374], [2.802, 1.074, 17.413], [8.11, 6.382, 17.409], [8.111, 3.724, 17.362], [8.132, 1.056, 17.392], [5.454, 6.395, 17.405], [5.411, 3.72, 17.371], [5.428, 1.055, 17.439], [1.418, 5.056, 19.279], [1.412, 2.395, 19.314], [1.445, 7.746, 19.316], [6.766, 5.047, 19.329], [6.772, 2.392, 19.294], [6.801, 7.736, 19.289], [4.095, 5.054, 19.325], [4.089, 2.396, 19.321], [4.116, 7.736, 19.311], [8.099, 3.713, 21.23], [8.107, 1.076, 21.214], [8.11, 6.399, 21.21], [5.45, 3.707, 21.216], [5.462, 1.076, 21.215], [5.442, 6.39, 21.203], [2.759, 3.721, 21.229], [2.767, 1.076, 21.223], [2.765, 6.389, 21.205]]}, "structure_relaxed_in_r2scan": {"lattice_angstrom": [[8.028, 0.0, 0.0], [0.0, 8.028, 0.0], [4.129, -2.377, 37.624]], "species": ["Rh", "Rh", "Rh", "Rh", "Rh", "Rh", "Rh", "Rh", "Rh", "As", "Rh", "Rh", "Al", "Rh", "Rh", "As", "Rh", "Rh", "As", "Al", "Rh", "Al", "Al", "Al", "Rh", "Al", "As", "As", "As", "As", "Al", "Al", "Al", "Al", "As", "As", "As", "As", "Al", "Al", "Al", "Al", "As", "As", "As", "As", "Al", "Al", "Al", "Al", "As", "As", "As", "As", "Al", "Al", "Al", "Al", "As", "As", "As", "As", "Al", "Al", "Al", "Al", "As", "As", "As", "As", "Al", "Al", "Al", "Al", "As", "As", "As", "As", "Al", "Al", "Al", "Al", "As", "Rh", "Rh", "As", "As", "As", "Rh", "Rh", "Rh", "Rh", "Al", "Rh", "Al", "Rh", "Al", "Rh", "Al", "Rh", "Rh", "Rh", "Rh", "Rh", "Rh", "Rh", "Rh", "Rh", "Rh", "Rh", "Rh", "Rh", "Rh", "Rh", "Rh", "Rh", "Rh", "Rh", "Rh", "Rh", "Rh", "Rh", "Rh", "Rh", "Rh", "Rh", "Rh", "Rh", "Rh", "Rh", "Rh", "Rh", "Rh", "Rh", "Rh"], "cartesian_positions_angstrom": [[2.632, 2.082, -14.469], [2.673, 7.457, -14.421], [5.25, 2.113, -14.515], [2.713, 4.76, -14.446], [5.348, 4.74, -14.4], [-0.009, 7.41, -14.504], [-0.039, 2.127, -14.52], [0.008, 4.752, -14.417], [5.281, 7.385, -14.456], [6.586, 0.767, -13.06], [1.383, 3.438, -12.512], [1.078, 0.794, -12.467], [3.944, 3.227, -12.579], [1.443, 6.11, -12.42], [6.722, 6.165, -12.445], [3.291, 8.06, -12.096], [6.44, 3.174, -12.247], [4.169, 5.852, -12.192], [-0.111, 4.78, -10.964], [0.256, 2.254, -10.584], [6.686, 0.514, -10.763], [0.795, 7.381, -10.458], [2.692, 4.705, -10.684], [5.202, 2.351, -10.053], [2.684, 1.952, -10.384], [5.552, 6.045, -10.13], [2.06, 0.176, -8.586], [5.997, -0.078, -8.492], [5.909, 4.12, -8.492], [2.145, 3.737, -8.555], [4.0, 8.011, -7.12], [8.065, 0.035, -7.123], [-0.001, 3.986, -7.21], [4.021, 3.978, -6.994], [4.0, 6.031, -5.662], [4.013, 1.953, -5.644], [8.065, 6.005, -5.741], [8.013, 2.034, -5.693], [6.021, 2.007, -4.257], [6.021, 6.021, -4.257], [2.007, 2.007, -4.257], [2.007, 6.021, -4.257], [6.021, 4.014, -2.838], [6.021, 0.0, -2.838], [2.007, 4.014, -2.838], [2.007, 0.0, -2.838], [0.0, 0.0, -1.419], [0.0, 4.014, -1.419], [4.014, 0.0, -1.419], [4.014, 4.014, -1.419], [0.0, 2.007, 0.0], [0.0, 6.021, 0.0], [4.014, 2.007, 0.0], [4.014, 6.021, 0.0], [2.007, 6.021, 1.419], [2.007, 2.007, 1.419], [6.021, 6.021, 1.419], [6.021, 2.007, 1.419], [2.007, 0.0, 2.838], [2.007, 4.014, 2.838], [6.021, 0.0, 2.838], [6.021, 4.014, 2.838], [4.014, 4.014, 4.257], [4.014, 0.0, 4.257], [8.028, 4.014, 4.257], [8.028, 0.0, 4.257], [4.027, 6.024, 5.68], [4.03, 2.002, 5.686], [8.028, 6.025, 5.68], [8.01, 2.009, 5.669], [1.995, 2.041, 7.067], [2.016, 6.017, 7.093], [6.027, 6.066, 7.12], [6.034, 1.958, 7.138], [6.043, 4.022, 8.417], [1.976, 0.032, 8.411], [2.002, 4.017, 8.554], [6.04, 8.012, 8.648], [4.127, 3.849, 9.962], [7.926, 3.906, 10.008], [3.859, 0.248, 10.02], [0.23, 7.877, 10.185], [2.24, 6.456, 11.291], [6.052, 7.937, 11.314], [2.016, 4.059, 11.404], [5.416, 5.55, 11.411], [6.523, 2.288, 11.404], [1.625, 1.618, 11.569], [4.091, 2.096, 11.628], [7.822, 5.761, 11.649], [7.835, 1.327, 13.343], [5.892, 3.772, 13.254], [0.362, 3.861, 13.481], [2.655, 6.264, 13.569], [3.143, 3.608, 13.586], [5.432, 6.43, 13.606], [5.296, 0.985, 13.63], [2.624, 0.913, 13.66], [8.099, 6.757, 13.805], [1.382, 2.397, 15.4], [6.809, 5.065, 15.449], [4.131, 5.017, 15.445], [4.061, 7.665, 15.486], [4.134, 2.35, 15.466], [6.754, 7.804, 15.555], [1.404, 5.012, 15.512], [1.408, 7.729, 15.585], [6.756, 2.418, 15.523], [2.784, 6.376, 17.412], [2.752, 3.705, 17.384], [2.781, 1.054, 17.42], [8.106, 6.381, 17.424], [8.108, 3.717, 17.377], [8.118, 1.055, 17.412], [5.445, 6.381, 17.418], [5.409, 3.711, 17.386], [5.422, 1.043, 17.439], [1.416, 5.055, 19.305], [1.41, 2.387, 19.337], [1.438, 7.738, 19.331], [6.768, 5.039, 19.349], [6.776, 2.384, 19.329], [6.792, 7.734, 19.32], [4.095, 5.042, 19.337], [4.097, 2.386, 19.332], [4.112, 7.724, 19.33], [8.111, 3.709, 21.268], [8.113, 1.067, 21.256], [8.102, 6.393, 21.249], [5.445, 3.708, 21.254], [5.453, 1.062, 21.243], [5.439, 6.387, 21.243], [2.76, 3.71, 21.256], [2.777, 1.074, 21.245], [2.759, 6.387, 21.24]]}}], "notes_on_the_results": {"notes": ["in its cell the two crystals have mixed, so the interface isn't abrupt: the barrier there is that of the mixed layer found, and not of the contact's own crystal and face, and the interface energy includes the heat of that reaction, as far as this thin cell and short search let it go", "the search could add or remove atoms at the chemical potentials given, as if from a reservoir, and the interface energy includes what that gained; had the two crystals been their only source, with pure elements left over, the same cells would give 0.12 J/m², or less if those elements reacted in turn"]}, "run_times": ["structure search with the learned potential PET-MAD, 6 runs (120 to 207 atoms): 671 to 1,078 s each on 16 vCPUs (AMD EPYC).", "r²SCAN relaxation in our DFT code (135 atoms): 246 s on 16 vCPUs (AMD EPYC).", "r²SCAN single point in our DFT code (135 atoms): 641 s on 16 vCPUs (AMD EPYC)."]}